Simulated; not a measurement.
{"formula": "Sr2RuO5", "space_group": "Pnma", "property": "band gap", "method": {"name": "HSE06, without phonons or spin–orbit coupling", "program": "dft", "known_error": "In our one test on a magnet of a 4d or 5d metal HSE06's gap was about 2 eV wider than the measured one, and in 44 magnetic insulators of 3d metals it missed by 0.7 eV on average."}, "notes": ["Whether the gap is direct is judged in the zone of the magnetic cell, which is twice as large as the crystal's primitive cell and folds its bands.", "The remaining notes are on the crystal's structure and ground state.", "r²SCAN can choose the wrong magnetic order, or give one to a crystal that really has none."], "caution": "Some of these results are doubtful; see the notes after them.", "structure": {"cell": {"a": 7.058, "b": 5.542, "c": 10.857}, "sites": [["Sr", "4c", 0.0351, 0.25, 0.2062], ["Sr", "4c", 0.3136, 0.25, 0.9167], ["Ru", "4c", 0.3091, 0.25, 0.5638], ["O", "4a", 0, 0, 0], ["O", "4c", 0.2266, 0.25, 0.3971], ["O", "4c", 0.4657, 0.25, 0.6987], ["O", "8d", 0.1504, 0.0056, 0.6144]], "relaxed_in": "r²SCAN", "starting_structure": "a calculated one from the Alexandria database"}, "values": {"band_gap_eV": 1.54, "gap_type": "direct", "least_direct_gap_eV": 1.54}, "ground_state": {"method": "r²SCAN", "program": "dft", "energy_above_hull_meV_per_atom": 14, "band_gap_eV": 0.26, "magnetic_order": "antiferromagnetic"}, "notes_on_the_results": {"notes": ["HSE06 can hold up moments and open a false gap in a compound of a 4d or 5d metal that is really a metal, as many ruthenates and molybdates are.", "The remaining notes are on the crystal's structure and ground state.", "In its magnetic order, a distortion shifts atoms by up to 0.01 Å, which is averaged out in the structure that is given.", "The ground state leaves out spin–orbit coupling, which is strong on Ru, and can change or remove the moments, and with them the order and any gap."]}, "run_times": {"this_property": ["HSE06 single point with band energies (64 atoms, 6 k-points, bands at 3 k-points, spin-polarised): 1.9 min on 32 vCPUs (AMD EPYC)."]}}